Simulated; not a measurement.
{"formula": "Ca2AlCrO5", "space_group": "Ima2", "property": "lattice thermal conductivity", "of": {"temperature_K": 300}, "method": {"name": "the phonons' Boltzmann equation with three-phonon, four-phonon and isotope scattering but none by spins, and wave-like tunnelling between branches, on forces from r²SCAN+U", "program": "The DFT code, phono3py 4.13 and FourPhonon 1.3, with our own scripts for the force constants", "known_error": "In our test of r²SCAN near 300 K on 44 crystals that are bonded in three dimensions, it lay typically 13% above single crystals' measured values and 50% above polycrystals', and one in ten was off by a factor of 2. None of those was a metal or a magnet, or held hydrogen."}, "notes": ["The crystal is taken as perfectly ordered, and any mixing of its elements on one kind of site, as in a solid solution, would usually lower the conductivity, and greatly if their masses differ widely.", "The conductivity is a mean over directions, for the perfect lattice as it is at 0 K, whether or not that survives to this temperature.", "The force constants were fitted to the forces in 78 randomly displaced supercells, with Born charges found by perturbation theory with PBEsol+U, on the crystal as relaxed in that, with a U of 2.8 eV on Cr.", "The forces are those of the antiferromagnetic state that was calculated, at 0 K. Heat that the spins carry is left out, and so is their scattering of phonons. That scattering would lower the lattice's part, above all where the spins are disordered. In our test at 300 K, MnF₂, MnO and MnTe, and NiO and Fe₂O₃ with a U, came out at 0.7 to 1.4 times their measured conductivities, but Cr₂O₃ at 3.4 times.", "The strongest bonds set the cubic forces' share, which says little of a loosely held atom.", "The carriers' medians are weighted by the heat that each mode carries, and that of the free path needn't be the product of the other two. These medians follow whichever modes still carry the heat, so more scattering can raise them.", "Branches are counted from the lowest at each wavevector.", "The phonons' mesh has 378 wavevectors, and a listed mode's share of the heat is that of all its equivalent wavevectors together. The modes nearest Γ also stand for the longer waves that the mesh misses, so their shares, and those of the lowest frequencies, depend on the mesh.", "Tunnelling between branches is in the conductivity, and is left out of the shares of the heat and of the medians.", "An element's sites are numbered in the order in which the structure lists them.", "The heat capacity and the diffusivity too are the vibrations' alone.", "Wavevectors q are in the reciprocal axes of the conventional cell. After ≡ comes the shortest equivalent one.", "The remaining notes are on the crystal's structure and ground state.", "In our tests on oxides, the gap in r²SCAN with a U missed measured ones by 0.5 eV on average, and was about as often too wide as too narrow.", "r²SCAN+U can choose the wrong magnetic order, or give one to a crystal that really has none."], "values": {"conductivity_W_per_m_K": 5.0, "conductivity_by_axis_W_per_m_K": {"a": 4.5, "b": 5.2, "c": 5.3}, "isotopically_pure_conductivity_W_per_m_K": 5.0, "conductivity_in_100_nm_grains_W_per_m_K": 3.9, "conductivity_by_axis_within_one_100_nm_grain_W_per_m_K": {"a": 3.5, "b": 4.0, "c": 4.3}, "frequency_below_which_heat_is_carried_in_100_nm_grains_cm-1": {"50%": 103, "90%": 409}, "percent_of_heat_by_the_lowest_three_branches_in_100_nm_grains": 58, "lattice_thermal_diffusivity_mm2_per_s": 1.9, "isochoric_heat_capacity_MJ_per_m3_K": 2.63, "heat_carriers": {"median_free_path_nm": 24, "median_speed_km_per_s": 4.0, "median_lifetime_ps": 4.9, "percent_of_heat_capacity_that_carries_half_the_heat": 0.7}, "frequency_below_which_heat_is_carried_cm-1": {"50%": 83, "90%": 358}, "percent_of_heat_by_frequency_cm-1": {"0 to 50": 14, "50 to 100": 46, "100 to 150": 11, "150 to 200": 7, "200 to 250": 5, "250 to 300": 5, "300 to 350": 2, "350 to 400": 2, "400 to 450": 2, "450 to 500": 1, "over 500": 5}, "percent_of_heat_by_branch": {"1": 25, "2": 25, "3": 18, "4": 1, "5": 2, "6": 1, "7 to 54": 28}, "modes_that_carry_the_most_heat": [{"branch": 3, "at": "q = (0, 1/7, 0)", "equivalent_wavevectors": 2, "frequency_cm-1": 71, "speed_km_per_s": 8.0, "lifetime_ps": 11, "percent_of_heat": 3.4}, {"branch": 3, "at": "q = (1/3, 0, 0)", "equivalent_wavevectors": 2, "frequency_cm-1": 63, "speed_km_per_s": 7.8, "lifetime_ps": 12, "percent_of_heat": 3.1}, {"branch": 1, "at": "q = (1/3, 1/7, 0)", "equivalent_wavevectors": 4, "frequency_cm-1": 50, "speed_km_per_s": 4.0, "lifetime_ps": 21, "percent_of_heat": 2.7}, {"branch": 2, "at": "q = (1/3, 1/7, 1/9)", "equivalent_wavevectors": 8, "frequency_cm-1": 64, "speed_km_per_s": 4.5, "lifetime_ps": 9.8, "percent_of_heat": 2.6}, {"branch": 1, "at": "q = (1/3, 1/7, 1/9)", "equivalent_wavevectors": 8, "frequency_cm-1": 58, "speed_km_per_s": 4.0, "lifetime_ps": 12, "percent_of_heat": 2.6}, {"branch": 2, "at": "q = (1/3, 0, 1/9)", "equivalent_wavevectors": 4, "frequency_cm-1": 50, "speed_km_per_s": 4.6, "lifetime_ps": 16, "percent_of_heat": 2.5}, {"branch": 2, "at": "q = (0, 1/7, 1/9)", "equivalent_wavevectors": 4, "frequency_cm-1": 52, "speed_km_per_s": 4.5, "lifetime_ps": 15, "percent_of_heat": 2.4}, {"branch": 2, "at": "q = (0, 0, 1/9)", "equivalent_wavevectors": 2, "frequency_cm-1": 34, "speed_km_per_s": 4.8, "lifetime_ps": 27, "percent_of_heat": 2.3}], "heat_capacity_weighted_anharmonic_linewidth_percent_of_frequency": 2.0, "cubic_forces_at_classical_thermal_displacements_percent_of_harmonic": 14, "four_phonon_percent_of_heat_carrying_phonons_scattering": 12, "tunnelling_percent_of_conductivity": 13}, "structure": {"cell": {"a": 14.132, "b": 5.616, "c": 5.336}, "sites": [["Ca", "8c", 0.1078, 0.031, 0], ["Al", "4b", 0.25, 0.578, 0.0391], ["Cr", "4a", 0, 0, 0.4906], ["O", "4b", 0.25, 0.6477, 0.3687], ["O", "8c", 0.0151, 0.7471, 0.243], ["O", "8c", 0.144, 0.0686, 0.474]], "relaxed_in": "r²SCAN+U (U = 1 eV on Cr)", "starting_structure": "a calculated one from the Materials Project"}, "ground_state": {"method": "r²SCAN+U", "program": "dft", "energy_above_hull_meV_per_atom": 2, "magnetic_order": "antiferromagnetic"}, "notes_on_the_results": {"notes": ["The conductivity would be 14% higher without four-phonon scattering, and unchanged in the relaxation-time approximation.", "Our own correction for the longest sound waves, which phono3py's mesh samples poorly, gives 14% of the conductivity.", "The grains' walls are taken to scatter every phonon. The conductivity in grains includes 0.67 W/(m K) of tunnelling, which was calculated again with the walls' scattering added to the modes' widths. The values by axis within one grain include tunnelling.", "Tunnelling isn't calculated again for the mean values without four-phonon scattering and with one isotope of each element, but is held at 0.67 W/(m K).", "By the fitted force constants, the lowest optical mode at Γ is 106 cm⁻¹, with 50% of its kinetic energy on O (42% on O2) and 49% on Ca; and the lowest mode of the waves that double the cell, at the zone-boundary point q = (0, 0, 1) ≡ (1, 0, 0), is 80 cm⁻¹, moving the atoms mostly along c, with 56% of its kinetic energy on Ca, 24% on Cr and 19% on O (18% on O2). A mode can be low because its atoms are heavy, so these shares needn't show which atom is held most loosely.", "A separate calculation of its harmonic spectrum, by frozen waves, found no imaginary mode at its own wavevectors."]}, "run_times": {"this_property": ["Drawing of randomly displaced supercells: 2 s on 4 vCPUs (AMD EPYC).", "r²SCAN+U single point, 82 runs (spin-polarised): from 9 s (54 atoms, 4 k-points) to 58 s (72 atoms, 2×2×2 k-mesh) on 16 vCPUs (AMD EPYC), summing to 30 min.", "PBEsol+U single point (18 atoms, 48 k-points, spin-polarised): 18 s on 4 vCPUs (AMD EPYC).", "PBEsol+U single point (18 atoms, 200 k-points, spin-polarised): 17 s on 16 vCPUs (AMD EPYC).", "PBEsol+U relaxation (18 atoms, 48 k-points, spin-polarised, 6 steps): 14 s on 16 vCPUs (AMD EPYC).", "PBEsol+U single point with band energies, 3 runs (18 atoms, 200 k-points, spin-polarised): from 20 s (bands at 15 k-points) to 37 s (bands at 105 k-points) on 16 vCPUs (AMD EPYC), summing to 81 s.", "PBEsol+U DFPT permittivity and Born charges with their ground state (18 atoms, 75 k-points, further k-points of its own for the field's response, spin-polarised): 58 s on 16 vCPUs (AMD EPYC).", "phono3py and FourPhonon, phonon Boltzmann transport with three-phonon scattering and randomly sampled four-phonon processes, after a fit of force constants to given forces (18 atoms, 378 three-phonon q-points): 3.8 min on 16 vCPUs (AMD EPYC).", "Together these used 9.8 vCPU-hours."]}}